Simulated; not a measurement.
{"formula": "HfZr3Se8", "space_group": "R-3m", "property": "refractive index and optical absorption", "method": {"name": "r²SCAN+rVV10 by independent particles, moved to HSE06's gap, without excitons, local fields, phonons or spin–orbit coupling", "program": "dft", "known_error": "In our tests on 54 crystals with direct gaps over 1.2 eV, it missed the refractive index measured below the gap by 3% on average, while Abbe numbers were about a quarter too high, and absorption near the edge was often only half the measured."}, "notes": ["Local fields would lower the index and the absorption most for light polarised perpendicular to its layers. In our tests on four layered semiconductors, that index less the one within the layers was 0.2 to 0.6 too high, so a large birefringence may be half the real one, and a small one many times too small or of the wrong sign.", "The remaining notes are on the crystal's structure and ground state.", "With spin–orbit coupling a gap in r²SCAN+rVV10 is usually too narrow, so it needn't be nearer the real one than the gap without."], "caution": "Some of these results are doubtful; see the notes after them.", "structure": {"cell": {"a": 7.564, "c": 19.052}, "sites": [["Hf", "3a", 0, 0, 0], ["Zr", "9e", 0.5, 0, 0], ["Se", "6c", 0, 0, 0.251], ["Se", "18h", 0.1653, 0.8347, 0.082]], "relaxed_in": "r²SCAN+rVV10", "starting_structure": "a calculated one from the Alexandria database"}, "values": {"refractive_index_at_long_wavelengths": 3.16, "electronic_permittivity": 9.97, "refractive_index_at_589_nm": 4.33, "refractive_index_at_589_nm_by_polarisation": {"across c": 4.7, "along c": 3.52}, "birefringence_at_long_wavelengths": 0.608, "birefringence_at_589_nm": 1.182, "abbe_number": null, "onset_of_direct_absorption_at_1_per_μm_eV": 1.78, "onset_above_band_gap_eV": 0.9, "onset_of_direct_absorption_at_10_per_μm_eV": 1.96, "direct_absorption_at_589_nm_per_μm": 14, "efficiency_of_an_ideal_solar_cell_0.5_μm_thick_by_direct_absorption_percent": 13.9}, "ground_state": {"method": "r²SCAN+rVV10", "program": "dft", "energy_above_hull_meV_per_atom": 10, "magnetic_order": "none"}, "notes_on_the_results": {"notes": ["Every transition is moved up by 0.34 eV, which makes the least direct gap 0.89 eV, as in HSE06. That is also its band gap.", "The transition across r²SCAN+rVV10's least direct gap, at Γ, is weak: its Kane energy 2|p|²/m is 0.02 eV, as a mean over polarisations (0.03 across c and 0.00 along c). Several states lie at each end, and the Kane energy is summed over those at one end. The first transition at that point whose mean Kane energy is 1 eV or more lies 0.91 eV higher.", "Direct absorption that is under 1 per μm, but can still matter in a thick piece, begins at the least direct gap of 0.89 eV.", "Some polarisation reaches 1 per μm at 1.78 eV, and at 2.00 eV all of them do, a spread of 0.22 eV. By axis, it is first reached at 1.78 eV across c and 2.00 eV along c.", "Up to 8 eV, the mean ε₂, smoothed, has peaks of 22 at 2.5 eV and 10 at 5.5 eV.", "Light of 589 nm lies above the direct gap, so the index there is the real part of a complex one, which we haven't tested and which can change fast with the wavelength. The mean index doesn't rise from 656 nm to 486, where it is 4.22 and 4.00, so it has no Abbe number.", "Sunlight (AM1.5G) offers 52.1 mA/cm² above the band gap of 0.89 eV, of which a film 500 nm thick on a mirror, with no reflection at its front, absorbs 25.8. With only the radiative loss of a perfect absorber with that gap, a film's efficiency would be 13.9%.", "Spin–orbit coupling, which is left out, narrows the least direct gap by 0.19 eV, and may move the onsets by as much.", "The onsets share the error of HSE06's gap. In our tests on 27 semiconductors to which it gave under 1 eV, HSE06 missed the measured gap by 0.2 eV on average.", "The remaining notes are on the crystal's structure and ground state.", "The crystal's relaxation began in space group C2/m with 12 atoms in the primitive cell, and ended within 0.03 Å of the higher symmetry of space group R-3m.", "At its size, the gap in r²SCAN+rVV10 is typically 20 to 40% too narrow, by our tests, and can be under half the real one."]}, "run_times": {"this_property": ["HSE06 single point with band energies (12 atoms, 48 k-points, bands at 4 k-points): 45 s on 16 vCPUs (AMD EPYC).", "r²SCAN+rVV10 single point with independent-particle optics, 2 runs (12 atoms, 120 k-points): 21 s (1 k-point for the optics, 39 empty bands) and 13 min (77 empty bands) on 16 vCPUs (AMD EPYC).", "Together these used 3.6 vCPU-hours."]}}